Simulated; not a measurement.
{"formula": "La6SnO12", "space_group": "P-1", "property": "Bader charges", "method": {"name": "r²SCAN, with Bader's analysis of the density", "program": "our DFT code", "known_error": "In our tests on over 100 crystals, our DFT code's and VASP's mean charges of an element differed by 0.01 e in the median, and by about 0.3 e at most, in perchlorates, where our DFT code's match a calculation with all the electrons."}, "notes": ["Sites are numbered by element in the order of the structure's list, and are given only where an element's atoms differ by 0.05 e or more.", "A Bader charge is not an oxidation state: in a salt it's usually smaller, and in an alloy it also counts how the atoms share the space.", "Our own script averages the atoms' charges, and gives any maximum of the density on a bond between two like atoms of a non-metal or metalloid to those atoms.", "Electrons between the atoms, as in an electride, count as an atom's unless the density has a maximum there.", "The values leave out spin–orbit coupling.", "The remaining notes are on the crystal's structure and ground state.", "Without a U, r²SCAN can turn an insulating oxide or halide with moments into a metal.", "r²SCAN can give a metal moments that are too large, or that the real one lacks, and can choose the wrong order."], "caution": "The crystal's structure or ground state is in some doubt; see the notes after the results.", "structure": {"cell": {"a": 6.768, "b": 6.866, "c": 6.971, "alpha": 98.91, "beta": 101.46, "gamma": 96.77}, "sites": [["La", "2i", 0.1483, 0.6084, 0.2817], ["La", "2i", 0.2963, 0.1352, 0.5986], ["La", "2i", 0.3901, 0.7045, 0.8585], ["Sn", "1a", 0, 0, 0], ["O", "2i", 0.0449, 0.7013, 0.9376], ["O", "2i", 0.0606, 0.9586, 0.2959], ["O", "2i", 0.154, 0.4407, 0.5753], ["O", "2i", 0.2965, 0.0647, 0.9554], ["O", "2i", 0.4119, 0.8224, 0.5612], ["O", "2i", 0.4566, 0.5986, 0.1808]], "relaxed_in": "r²SCAN", "starting_structure": "a calculated one from the Alexandria database"}, "values": {"mean_charges_e": {"La": 2.14, "Sn": 2.53, "O": -1.28}, "charges_of_unlike_sites_e": {"O1": -1.36, "O2": -1.26, "O3": -1.12, "O4": -1.25, "O5": -1.35, "O6": -1.34}, "mean_basin_volumes_Å3": {"La": 18.9, "Sn": 10.7, "O": 15.5}}, "ground_state": {"method": "r²SCAN", "program": "our DFT code", "energy_above_hull_meV_per_atom": 102, "magnetic_order": "antiferromagnetic"}, "notes_on_the_results": {"notes": ["The remaining notes are on the crystal's structure and ground state.", "The crystal's relaxation began in space group R-3 with 19 atoms in the primitive cell, and didn't keep that symmetry.", "Against the structure on which the magnetic orders were first compared, the lowest one's relaxation strains the crystal by up to 3.3% and shifts atoms by up to 0.17 Å.", "The ground state's Fermi level lies about 0.2 eV below a gap of about 0.6 eV, with 2 holes between them for every 38 atoms."]}, "run_times": {"this_property": ["Our DFT code, r²SCAN single point with Bader charges (38 atoms, 216 k-points, spin-polarised): 3.9 min on 16 vCPUs (AMD EPYC)."]}}